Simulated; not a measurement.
{"formula": "Na4VO4(OH)", "space_group": "Pnma", "property": "relaxed structure and formation energy", "method": {"name": "r²SCAN", "program": "dft", "known_error": "On oxides and halides in our tests, it missed measured formation enthalpies by 0.07 eV per atom and volumes by 1% on average. Its competing phases and elements may have used any of our builds. Put on one zero, their energies agreed within 0.13 meV per atom in nine of ten, but about one magnetic run in fifty ended in another state."}, "notes": ["A learned potential took the relaxation's first steps, and DFT finished it. No distortion of lower symmetry was looked for, except any that an order of spins or orbitals brings, so the crystal may be unstable against one.", "The hull is built from a list of measured and predicted phases of these elements, in the same method. Most of those were relaxed by a learned potential and then loosely by DFT, which in a few left the potential's cell as it was.", "In our tests the cohesive energies of 22 transition metals missed by 0.4 eV per atom on average, and a compound carries its elements' errors in proportion.", "A label such as Na1 counts that element's sites, in the structure's order.", "The formation energy is relative to bcc Na, bcc V, O₂ molecules and H₂ molecules.", "Our list of phases has no other structure of this formula, so none was compared.", "In a chromate or an alkali metal's vanadate, the gap in r²SCAN can be too wide, as four were by 15 to 23% in our tests."], "structure": {"cell": {"a": 8.913, "b": 7.411, "c": 8.258}, "sites": [["Na", "4a", 0, 0, 0], ["Na", "4c", 0.1271, 0.25, 0.2567], ["Na", "8d", 0.1277, 0.5138, 0.6527], ["V", "4c", 0.3624, 0.25, 0.8512], ["O", "4c", 0.0159, 0.25, 0.5207], ["O", "4c", 0.2052, 0.25, 0.9689], ["O", "4c", 0.3817, 0.25, 0.3447], ["O", "8d", 0.1291, 0.5601, 0.234], ["H", "4c", 0.3304, 0.25, 0.4474]], "relaxed_in": "r²SCAN", "before_relaxation": {"source": "a calculated one from the Materials Project", "space_group": "Pnma", "cell": {"a": 9.135, "b": 7.544, "c": 8.408}, "sites": [["Na", "4a", 0, 0, 0], ["Na", "4c", 0.1269, 0.25, 0.2593], ["Na", "8d", 0.1291, 0.5127, 0.6536], ["V", "4c", 0.3629, 0.25, 0.8495], ["O", "4c", 0.0154, 0.25, 0.5222], ["O", "4c", 0.2065, 0.25, 0.9668], ["O", "4c", 0.382, 0.25, 0.3437], ["O", "8d", 0.129, 0.5597, 0.2318], ["H", "4c", 0.3342, 0.25, 0.4473]]}}, "values": {"formation_energy_eV_per_atom": -2.102, "energy_above_hull_meV_per_atom": 0, "cohesive_energy_eV_per_atom": 4.42, "band_gap_eV": 4.39, "gap_is_direct": false, "least_direct_gap_eV": 4.41, "density_g_per_cm3": 2.73, "volume_Å3_per_atom": 12.4, "magnetic_order": "none", "dimensions_of_bonding": 3, "is_polar": false, "nearest_neighbours_Å": {"O–H": 0.96, "V–O": 1.71, "Na–O": 2.29}, "neighbours": {"Na1": "6 O (2 at 2.29, 2 at 2.49 and 2 at 2.62 Å) [NaO₆ octahedron, uneven bonds, angles 80 to 100°]", "Na2": "6 O at 2.31 to 2.48 Å [NaO₆ octahedron, angles 85 to 97°]", "Na3": "6 O at 2.33 to 2.75 Å", "V": "4 O (3 at 1.71 and 1 at 1.73 Å) [VO₄ tetrahedron]", "O1 and O2": "1 V at 1.71 to 1.73 Å and 5 Na at 2.40 to 2.75 Å", "O3": "1 H at 0.96 Å and 6 Na at 2.34 to 2.49 Å", "O4": "1 V at 1.71 Å and 4 Na at 2.29 to 2.53 Å", "H": "1 O at 0.96 Å, facing 2 O at 2.78 Å (O–H···O 134°, beyond van der Waals contact)"}, "shortest_distances_of_other_pairs_Å": {"Na–Na": 2.93, "Na–V": 3.04}, "lowest_mixture_of_other_formulas": [{"formula": "Na3VO4", "space_group": "Pmn2_1", "share_of_atoms": 0.727, "formation_energy_eV_per_atom": -2.343, "structure_is_from": "the Materials Project"}, {"formula": "NaOH", "space_group": "Pbcm", "share_of_atoms": 0.273, "formation_energy_eV_per_atom": -1.439, "structure_is_from": "the Materials Project"}], "energy_above_that_mixture_meV_per_atom": -6}, "notes_on_the_results": {"notes": ["Through its 6 O, Na1 shares faces with 2 Na, edges with 6 Na, and corners with 6 Na (Na–O–Na 124 to 156°) and 4 V. Through its 6 O, Na2 shares faces with 6 Na, and corners with 6 Na (Na–O–Na 104 to 141°) and 4 V. Through its 6 O, Na3 shares faces with 3 Na, edges with 3 Na and 2 V, and corners with 8 Na (Na–O–Na 104 to 169°) and 1 V. Through its 4 O, V shares edges with 4 Na, and corners with 10 Na.", "The relaxed crystal is itself among the listed phases, one from the Materials Project, and the Materials Project or the COD lists a sample in its space group.", "No moments survive from a start with parallel spins.", "The band gap is indirect, from a point near k = (0, 0.25, 0) to the zone-boundary point k = (0, 0.5, 0). At their nearest, the two edges' k-points lie 0.21 Å⁻¹ apart. The least direct gap lies at a point near k = (0.04, 0.39, 0). Here k is in the reciprocal axes of the conventional cell."]}, "run_times": {"relaxation_and_ground_state": ["The learned potential PET-OMat, first guess at the structure, which DFT may not use (44 atoms): 12 s on 4 vCPUs (AMD EPYC).", "r²SCAN single point, 2 runs (44 atoms): 11 s (72 k-points) and 13 s (3×3×3 k-mesh, spin-polarised) on 16 vCPUs (AMD EPYC).", "r²SCAN relaxation (44 atoms, 3×3×3 k-mesh, 6 steps): 16 s on 16 vCPUs (AMD EPYC).", "r²SCAN single point with band energies, 2 runs (44 atoms, 3×3×3 k-mesh): 21 s (bands at 61 k-points) and 21 s (bands at 58 k-points) on 16 vCPUs (AMD EPYC).", "Together these used 23 vCPU-minutes."]}}